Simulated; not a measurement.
{"formula": "Sc3AlO", "space_group": "Cmmm", "property": "plasma frequency and Fermi velocity", "method": {"name": "r²SCAN", "program": "The DFT code and BoltzTraP2 26.3.1", "known_error": "In our tests on 28 metals, its plasma frequencies missed the measured ones by 13% in the median and were mostly too high, most of all in the magnets Fe and FeSn, at 1.7 and 2.6 times the measured."}, "notes": ["BoltzTraP2 interpolated the bands from 520 irreducible k-points. The sums over the Fermi surface are at 300 K, without spin–orbit coupling. The plasma frequency is Drude's, unscreened. All electrons are taken to have one mean free path λ, which isn't calculated. Correlations that make electrons heavier are left out."], "values": {"plasma_frequency_eV": 2.59, "rms_fermi_velocity_1e5_m_per_s": 2.94, "resistivity_times_mean_free_path_1e-16_ohm_m2": 22.6, "lowest_plasma_frequency_eV": 2.42, "highest_plasma_frequency_eV": 2.7, "resistivity_times_mean_free_path_along_best_axis_1e-16_ohm_m2": 19.8, "resistivity_times_mean_free_path_along_worst_axis_1e-16_ohm_m2": 25.8}, "structure": {"cell": {"a": 6.167, "b": 12.864, "c": 4.278}, "sites": [["Sc", "4e", 0.25, 0.25, 0], ["Sc", "4g", 0.2481, 0, 0], ["Sc", "4j", 0, 0.1306, 0.5], ["Al", "4j", 0, 0.3725, 0.5], ["O", "4i", 0, 0.1276, 0]], "relaxed_in": "r²SCAN", "starting_structure": "a calculated one from the Alexandria database"}, "ground_state": {"method": "r²SCAN", "program": "dft", "energy_above_hull_meV_per_atom": 45, "magnetic_order": "none"}, "notes_on_the_results": {"notes": ["The plasma frequency is 2.70 eV along a, 2.63 along c and 2.42 along b, with a root mean square of 2.59. On their own k-mesh, these sums have 0.50 states per eV and atom at the Fermi level.", "The resistivity times λ is 19.8 × 10⁻¹⁶ Ω m² along a, 22.9 along c and 25.8 along b, with a harmonic mean of 22.6.", "The remaining notes are on the crystal's structure and ground state.", "The crystal lies 45 meV per atom above another structure of this formula, one from OQMD in space group Pm-3m."]}, "run_times": {"this_property": ["r²SCAN single point with band energies, 5 runs (10 atoms, 280 k-points): from 7 s (bands at 83 k-points) to 12 s (bands at 320 k-points) on 16 vCPUs (AMD EPYC), summing to 48 s.", "BoltzTraP2, band interpolation and Boltzmann transport, 3 runs (10 atoms, 5 bands): from 3 s (83 irreducible k-points) to 4 s (520 irreducible k-points) on 4 vCPUs (AMD EPYC), summing to 11 s.", "Together these used 14 vCPU-minutes."]}}